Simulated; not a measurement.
{"formula": "Ta2RhAu", "space_group": "I4/mmm", "property": "optical response and colour of a metal", "method": {"name": "r²SCAN", "program": "dft", "known_error": "In our tests on 21 metals, its reflectance near 633 nm missed the measured one by 4 percentage points in the median, but by 19 to 28 in copper, TiN and AuAl₂, and in an earlier test by 38 in VN."}, "notes": ["The spectrum is that of independent particles, without local fields or spin–orbit coupling. The free electrons' damping isn't calculated, but taken as 0.1 eV. The transitions between bands are smeared by 0.1 eV, and their lifetimes, which would smooth peaks and dips, are left out.", "A reflectance is a flat surface's at normal incidence, and the colour is that of its mirror reflection in daylight. They and ε are means over polarisations. The film is free-standing and has that mean ε, and the sunlight is AM1.5G. The sphere is far smaller than the wavelength, and a value for a range is a mean over photon energy.", "r²SCAN puts the filled d bands of Au too high, so any transitions from them begin too low, in a true metal by some tenths of an eV.", "The lowest plasmon is taken as the first energy at which ε₁ rises through zero with an ε₂ under 2, or under 5 if that zero is sharp. The strongest peak of energy loss can lie far higher. Over 8 eV ε₁ often grazes zero, so the plasmon can be many eV wide, and another zero could have counted. Its energy hasn't been tested against measurement."], "values": {"unscreened_plasma_energy_of_free_electrons_eV": 6.02, "polarisation_of_plasmon_and_onset": "none, as they are those of the mean ε", "lowest_plasmon_eV": 14.22, "interband_onset_eV": null, "reflectance_percent": {"450 nm": 50, "550 nm": 60, "633 nm": 64, "650 nm": 65}, "permittivity_at_633_nm": {"ε1": -9.2, "ε2": 26}, "interband_ε2": {"0.5 eV": 35, "0.75 eV": 34, "1 eV": 35, "1.25 eV": 36, "1.5 eV": 40, "2 eV": 25, "3 eV": 12, "5 eV": 10}, "plasmonic_quality_−ε1/ε2_at_633_nm": 0.35, "colour_CIELAB": {"L*": 82, "a*": -1, "b*": 9, "C*": 9}, "sunlight_absorbed_by_an_opaque_piece_percent": 36, "daylight_through_a_10_nm_film_percent": 20, "width_of_hyperbolic_range_eV": 0.0, "absorption_of_a_small_sphere_in_water_um2_per_um3": {"400 to 700 nm": 15, "700 to 1350 nm": 4.1}, "mean_interband_ε2_from_800_to_2500_nm": 36}, "structure": {"cell": {"a": 3.974, "c": 8.243}, "sites": [["Ta", "4d", 0, 0.5, 0.25], ["Rh", "2a", 0, 0, 0], ["Au", "2b", 0, 0, 0.5]], "relaxed_in": "r²SCAN", "starting_structure": "a calculated one from the Alexandria database"}, "ground_state": {"method": "r²SCAN", "program": "dft", "energy_above_hull_meV_per_atom": 66, "magnetic_order": "none"}, "notes_on_the_results": {"notes": ["The mean ε₁ first rises through zero at 3.06 eV, but with an ε₂ of 12 that is too damped to count as a plasmon. The lowest zero that is sharp, or has little loss, is the plasmon at 14.22 eV.", "Up to 8 eV, the mean ε₂ of the transitions between bands has local peaks of 40 at 1.4 eV and 16 at 3.6 eV. It is already over 1 at 0.3 eV, the lowest energy that is looked at, so no onset is given. A clear window, in which it stays under 1 just above the plasmon, is looked for only where the plasmon lies under 5 eV.", "At 633 nm, by axis, ε is −11 + 32i across c and −4.9 + 15i along c. Depending on the polarisation, it reflects 68% across c and 57% along c, a contrast of 11 points.", "The absorption of a small sphere of it in water has no strong, clear peak between 0.5 and 5 eV, but rises to 50 μm² per μm³ by 5 eV. The sphere's plasmon needs ε₁ near −3.5 and a small ε₂.", "From 3.66 eV to 6.11 eV, ε₁ is negative for one polarisation and positive for another, and that is the widest of several such stretches. But to count as hyperbolic it has to be larger in size than ε₂ in both, and no such range is 0.05 eV wide. Within that stretch it comes nearest at 4.64 eV, where ε is −4.5 + 12i across c and 3.5 + 10i along c."]}, "run_times": {"this_property": ["r²SCAN single point with independent-particle optics (4 atoms, 972 k-points, 486-point k-mesh for the optics, 68 bands, k·p interpolation between the k-points): 56 s on 4 vCPUs (Intel Xeon)."]}}